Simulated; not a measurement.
{"formula": "RhPSe", "space_group": "P2_13", "property": "point defect", "of": {"defect": "P vacancy"}, "method": {"name": "HSE06 supercell at one k-point, with the atoms held where r²SCAN left them after a search in PBEsol, and corrected for its size", "program": "VASP 6.6.1, with our DFT code for the band gap and the permittivities, our DFT code for the step to the valence-band top, and pydefect 0.10.1 for the correction", "known_error": "This sort of defect wasn't checked systematically, but donors' levels deeper than 0.1 eV were 0.3 eV from measured ones on average, and anion vacancies' 0.5 eV. Any check of this hybrid's levels against measurement, here or in the notes, used r²SCAN's step from the supercell's highest filled level to the valence-band top. None was repeated with the hybrid's own step, which is used here. That step is calculated in our DFT code, and is taken to be the same in VASP."}, "notes": ["Each charge's spin was chosen at a k-point that splits degenerate levels, and in PBEsol unless another came close there, so a higher one may be the true one.", "The remaining notes are on the crystal's structure and ground state.", "A real form can lie above another if it is made at high pressure or temperature. DFT can also misrank two forms, as r²SCAN puts rutile above anatase, and hcp Co above bcc.", "The gap in r²SCAN is typically 20 to 30% too narrow, by our tests."], "caution": "Some of these results are doubtful; see the notes after them.", "values": {"host_band_gap_eV": 1.85, "stable_charges": null, "transition_levels": [{"charges": "+1/0", "above_valence_band_eV": 0.78, "below_conduction_band_eV": 1.07}, {"charges": "0/-2", "above_valence_band_eV": null, "below_conduction_band_eV": null}]}, "structure": {"cell": {"a": 5.826}, "sites": [["Rh", "4a", 0.0138, 0.0138, 0.0138], ["P", "4a", 0.6135, 0.6135, 0.6135], ["Se", "4a", 0.3847, 0.3847, 0.3847]], "relaxed_in": "r²SCAN", "starting_structure": "a calculated one from the Materials Project"}, "ground_state": {"method": "r²SCAN", "program": "our DFT code", "energy_above_hull_meV_per_atom": 20, "magnetic_order": "none"}, "notes_on_the_results": {"notes": ["Charges from +3 to −3 were calculated, in a supercell of 48 atoms whose images lie 10.1 Å apart. There, at one mean-value k-point, away from Γ, VASP relaxed 21 defect structures with PBEsol, and then, with r²SCAN, the best at each charge that the defect held. A relaxation stops, often at its first step in the second functional, once it is predicted to gain under 4 meV more in the first or 8 meV in the second, and that gain is counted. One that runs out of steps may have up to 50 meV left. The size correction (after Kumagai and Oba) uses a static permittivity of 20.", "VASP then ran HSE06 on five of the defect's structures and on the perfect cell, with the atoms held. Those are the states that were stable in r²SCAN or might become so, and the hybrid hasn't tested any other charge. The valence-band top is the perfect cell's highest level, moved by HSE06's own step from its k-point to the true top, and the gap of 1.8 eV is HSE06's by our DFT code. The step from the perfect cell's highest filled level to the valence-band top is 0.36 eV, by two HSE06 runs in our DFT code on r²SCAN's structures: the perfect supercell at its one k-point, and the crystal's own cell on a k-mesh. Having only one k-point shifts that level, usually downwards through the exact exchange, and counting the step from it cancels that error.", "At a charge of −1 it was run only without spin, between two states that have spin. So a lower state there may have been missed, and the level that skips it isn't settled.", "A charge of −3 isn't counted, since its last carriers are probably the band's own, which only so small a cell holds near the defect.", "A carrier is widely spread in the hybrid. In so small a cell its exchange with itself and the size correction then make its level too deep, so that isn't settled.", "As the Fermi level rises through the gap, the defect's charge seems to go from +1 to 0, then −2, then −3. (+1/0) lies 0.78 eV above the valence-band top and 1.07 eV below the conduction-band bottom. (0/−2) isn't settled, and came out 1.10 eV above the valence-band top and 0.75 eV below the conduction-band bottom. It takes more than one electron at once, but there the charge −1 lies 0.05 eV higher, so near that a negative U isn't shown. (−2/−3) isn't settled, and came out 1.81 eV above the valence-band top and 0.04 eV below the conduction-band bottom.", "Counting from the valence-band top, the study from r²SCAN's energies, in the same gap, has (+1/0) at 0.84 eV; (0/−1) at 1.12 eV; (−1/−2) at 1.53 eV. Not all of that study's levels are settled.", "At a charge of +1, its nearest Se (at first 2.31 Å away) moves about 0.4 Å inwards, and its 3 nearest Rh (at first 2.37 Å away) move about 0.1 Å outwards. At a charge of 0, with one unpaired electron and 53% of the atoms' spin on one Rh, its nearest Se (at first 2.31 Å away) moves about 0.35 Å inwards, and its 3 nearest Rh (at first 2.37 Å away) move about 0.1 Å outwards. At a charge of −2, with one unpaired electron and 77% of the atoms' spin on three Rh, its nearest Se (at first 2.31 Å away) moves about 0.25 Å inwards, and its 3 nearest Rh (at first 2.37 Å away) move about 0.05 Å outwards. At a charge of −3, with two unpaired electrons and 75% of the atoms' spin on three Rh, its nearest Se (at first 2.31 Å away) moves about 0.25 Å inwards, and its 3 nearest Rh (at first 2.37 Å away) move about 0.1 Å outwards.", "At a charge of −3 a carrier has a wide orbital, which in so small a cell gains up to 0.17 eV too much by exchange with itself, so it may be bound that much less.", "This method has missed carriers that trap themselves on low-spin Co in its oxides, so it may miss one on Rh here, and a level near a band edge may in truth be deeper. That near the conduction-band bottom, and at so high a charge, (−2/−3) may not lie in the gap at all, given the error of the correction for the cell's size.", "In r²SCAN another spin lay about as low at a charge of −2. The hybrid wasn't run with that spin, so such a charge may be more stable than it seems here.", "The remaining notes are on the crystal's structure and ground state.", "The crystal lies 20 meV per atom above another structure of this formula, one from Alexandria in space group Pca2_1."]}, "run_times": {"this_property": ["Our DFT code, r²SCAN single point (12 atoms, 54 k-points): 7 s on 4 vCPUs (AMD EPYC).", "Our DFT code, HSE06 single point with band energies (12 atoms, 5×5×5 k-mesh, bands at 3 k-points): 1.7 min on 16 vCPUs (AMD EPYC).", "Our DFT code, r²SCAN single point with band energies (12 atoms, 5×5×5 k-mesh, bands at 4 k-points): 11 s on 4 vCPUs (AMD EPYC).", "Our DFT code, r²SCAN DFPT Γ-point phonons, permittivity and Born charges with their ground state (12 atoms, 5×5×5 k-mesh, further k-points of its own for the field's response): 39 s on 16 vCPUs (AMD EPYC).", "pydefect, finite-size charge corrections, 29 runs: 2 to 3 s each on 4 vCPUs (AMD EPYC), summing to 59 s.", "Our DFT code, HSE06 single point of the perfect supercell for the step to the valence-band top (48 atoms, 1 k-point): 7 s on 16 vCPUs (Intel Xeon).", "Our DFT code, HSE06 single point with band edges for the step to the valence-band top (12 atoms, 125 k-points): 13 s on 16 vCPUs (Intel Xeon).", "Its runs, timed or not, include those on the perfect crystal, and the semilocal search for the defect's structures."]}}